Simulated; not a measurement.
{"formula": "BaNb5O8", "space_group": "P4/m", "property": "surface energy and work function", "of": {"face": "(0 0 1)", "terminations": ["Nb4O4, with BaNbO4 at 2.06 Å beneath it as cut", "BaNbO4, with Nb4O4 at 2.06 Å beneath it as cut"]}, "method": {"name": "r²SCAN on a slab", "program": "dft", "known_error": "In our r²SCAN tests, work functions were 0.2 eV too low on average and up to 0.7 (37 faces of 16 crystals), and five elements' mean surface energies within 21% of measurement; compounds' are untested."}, "notes": ["The surface stress is rough: in our test on one face of a metal, it went from 0.8 to 1.9 N/m with the mesh and the thickness.", "The cut breaks 9.1 Ba–O (2.94 Å), 9.1 Nb–Nb (2.88 Å) and 9.1 Nb–O (2.06 Å) bonds per nm², for the two new faces together.", "The slab's two sides differ, so its energy and stress are their means, and any pair of numbers is in the order of the terminations.", "The slab is bare and stoichiometric. A learned potential (PET-OMat) chose its cut and starting positions, from which r²SCAN relaxed it, with its middle held. A reconstruction may have been missed, and no other thickness was tried."], "structure": {"cell": {"a": 6.623, "c": 4.118}, "sites": [["Ba", "1a", 0, 0, 0], ["Nb", "1c", 0.5, 0.5, 0], ["Nb", "4k", 0.2118, 0.4008, 0.5], ["O", "4j", 0.2043, 0.3865, 0], ["O", "4k", 0.0991, 0.6982, 0.5]], "relaxed_in": "r²SCAN", "starting_structure": "a calculated one from the Materials Project", "slab": {"atoms": 42, "thickness_A": 12.4, "surface_cell": {"a": 6.62, "b": 6.62, "gamma": 90.0}}}, "values": {"mean_surface_energy_J_per_m2": 1.59, "work_function_eV": [3.05, 2.99], "mean_tensile_surface_stress_averaged_over_directions_N_per_m": 1.9, "outer_atoms_move_out_from_slab_middle_A": [{"Nb": -0.04, "O": 0.37}, {"Ba": 0.0, "Nb": -0.03, "O": -0.04}]}, "ground_state": {"method": "r²SCAN", "program": "dft", "energy_above_hull_meV_per_atom": 0, "magnetic_order": "none"}, "run_times": {"this_property": ["The learned potential PET-OMat, first guess at the structure, which DFT may not use (14 atoms): 8 s on 4 vCPUs (AMD EPYC).", "The learned potential PET-OMat, screening and relaxations of candidate slabs, 3 runs (at most 112 atoms): from 66 s (1 face) to 5.7 min (13 faces) on 16 vCPUs (AMD EPYC), summing to 8.1 min.", "r²SCAN relaxation in a fixed cell, 2 runs (cell with vacuum): 43 s (56 atoms, 25 k-points, 9 steps) and 47 s (42 atoms, 36 k-points, 10 steps) on 16 vCPUs (AMD EPYC).", "r²SCAN relaxation in a fixed cell (42 atoms, 36 k-points, cell with vacuum, 7 steps): 1.8 min on 4 vCPUs (Intel Xeon 6975P-C).", "r²SCAN single point, 6 runs: from 72 s (14 atoms, 1,296 k-points) to 6.5 min (28 atoms, 490 k-points) on 4 vCPUs, summing to 21 min.", "Together these used 4.1 vCPU-hours.", "These runs were for 3 cuts of its faces together."]}}